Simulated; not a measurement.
{"molecule": "La(SMe)3", "what": "The cross section and rate for the ionisation of tris(methanethiolato)lanthanum by electrons, with its polarisability, in the gas", "formula": "C3H9LaS3", "ligands": {"SMe": "methanethiolato"}, "about": "Each species is calculated as one molecule in vacuum, in its lowest form found. Molecules are chosen to fill series, and some have never been made.", "note": "La(SMe)3 has 3 further La–H contacts at a bonding distance (2.71 Å).", "series": ["The ions of M(SMe)3, in the gas", "The ions of LaX3, in the gas", "The ions of LaCl₃₋ₙ(SMe)ₙ, in the gas"], "method": {"structure": "The lowest form found of the neutral, a singlet, from starts that the learned potential OrbMol-v2 proposed. It was relaxed in ωB97X-D3(BJ), in PySCF.", "cross_section": "The binary-encounter-Bethe (BEB) model of Kim and Rudd (Phys. Rev. A 50, 3954), a formula with no fitted constant, on the binding and kinetic energies of Hartree–Fock orbitals from PySCF 2.15.1. Those are in def2-TZVP. The level with the largest share (58%) of the orbital that ωB97X-D3(BJ)'s ion lacks is moved to ωB97M-V's vertical ionisation energy, as is any that lies above that, and the others keep Hartree–Fock's energies, which are often too deep. The rates depend strongly on those levels, so they're rougher than the peak. It's the total over all the ions that a collision gives, but leaves out excitation followed by autoionisation. Orbitals of like energies are listed together. Atoms beyond Ne have that basis uncontracted, and SBKJC core potentials, after Huo and Kim (Chem. Phys. Lett. 319, 576). Ionisation from those cores is left out.", "on_G₀W₀'s_levels": "The same sum, on ωB97X-D3(BJ)'s orbitals in that basis, with their binding energies from PySCF's G₀W₀ (density-fitted, by analytic continuation), and with no level moved. Each estimates a band of the photoelectron spectrum, without spin–orbit coupling, though beyond about 20 eV a real band often breaks up into satellites. Levels that DFT puts deeper than 40 eV only keep DFT's energies, and are marked so. A level's make-up is Löwdin's, in the free atoms' orbitals.", "dipole_and_polarisability": "ωB97M-V without its VV10 term, in PySCF, with all electrons in x2c-TZVPPall and diffuse functions. The polarisability is the electronic part alone, from the dipole in small static fields."}, "checks_against_measurements": ["On 1 measured peak cross section of a transition metal's compound, BEB on Hartree–Fock's levels is off by 0.30 Å² (2.0%), but that is too few to judge. BEB on G₀W₀'s levels is off by 9.7%.", "The rates, and the cross sections away from the peak, aren't checked.", "On 23 measured first photoelectron bands of transition metals' compounds (mostly closed shells), G₀W₀ is off by a mean of 0.25 eV (2.6%) and at most 0.7 eV, which passes the limit of 5% that was set beforehand. Their deeper levels aren't checked.", "On 16 measured polarisabilities (of hydrides, halides, three metallocenes and OsO4), ωB97M-V is off by a mean of 0.31 Å³ (3.6%), which passes the limit of 6% that was set beforehand, as do its trends. It had no case like this one, so this counts as unchecked."], "vertical_ionisation_energy_eV": {"ωB97M-V": 8.65, "PBE0-D3(BJ)": 8.06, "r²SCAN-D4": 7.78, "B2GP-PLYP-D3(BJ)": 8.57, "CCSD(T)": 8.55}, "Hartree–Fock_orbitals_[binding_eV,kinetic_eV,electrons]": [[9.1, 19.0, 2, "moved to the ionisation energy"], [9.5, 18.2, 4], [9.8, 21.6, 6], [13.1, 24.5, 6], [16.0, 25.3, 10], [16.4, 23.8, 2], [22.3, 21.0, 6], [27.0, 29.1, 4], [27.8, 25.2, 2], [28.5, 24.4, 2], [29.5, 20.4, 4], [49.2, 17.0, 2], [306.6, 436.0, 6]], "BEB_cross_section_Å²": {"10 eV": 0.616, "12 eV": 2.98, "15 eV": 6.5, "20 eV": 12.2, "30 eV": 19.4, "50 eV": 24.8, "70 eV": 25.3, "100 eV": 23.9, "200 eV": 18.1, "500 eV": 10.3, "1000 eV": 6.13}, "its_peak": {"eV": 64, "Å²": 25.4}, "BEB_rate_coefficient_for_Maxwellian_electrons_m³_per_s": {"kT = 2 eV": {"value": 1.3e-15, "with_the_methods'_highest_and_lowest_ionisation_energies": [1.3e-15, 1.7e-15]}, "kT = 3 eV": {"value": 8.8e-15, "with_the_methods'_highest_and_lowest_ionisation_energies": [8.8e-15, 1e-14]}, "kT = 5 eV": {"value": 4.7e-14, "with_the_methods'_highest_and_lowest_ionisation_energies": [4.7e-14, 5.1e-14]}, "kT = 10 eV": {"value": 2.1e-13, "with_the_methods'_highest_and_lowest_ionisation_energies": [2.1e-13, 2.2e-13]}}, "on_G₀W₀'s_levels": {"G₀W₀_levels_[binding_eV,kinetic_eV,electrons,make-up]": [[8.6, 19.5, 2, "91% S 3p"], [9.0, 18.7, 4, "78% S 3p"], [9.2, 21.9, 6, "79% S 3p"], [12.3, 24.9, 6, "47% S 3p, 32% C 2p"], [14.9, 25.3, 12, "57% C 2p, 33% H 1s"], [19.4, 21.9, 6, "46% S 3s"], [23.6, 28.7, 4, "38% C 2s, 22% H 1s"], [23.9, 25.3, 2, "37% C 2s, 26% S 3s"], [26.0, 24.4, 2, "99% La 5p"], [26.1, 21.1, 4, "80% La 5p"], [44.4, 17.2, 2, "97% La 5s", "DFT's"], [280.5, 435.6, 6, "99% C 1s", "DFT's"]], "BEB_cross_section_Å²": {"10 eV": 1.29, "12 eV": 3.93, "15 eV": 7.98, "20 eV": 14.5, "30 eV": 22.7, "50 eV": 28.2, "70 eV": 28.6, "100 eV": 26.7, "200 eV": 20.1, "500 eV": 11.3, "1000 eV": 6.71}, "its_peak": {"eV": 62, "Å²": 28.7}, "BEB_rate_coefficient_for_Maxwellian_electrons_m³_per_s": {"kT = 2 eV": 1.8e-15, "kT = 3 eV": 1.1e-14, "kT = 5 eV": 5.8e-14, "kT = 10 eV": 2.5e-13}, "agreement": "Its first level, at 8.64 eV, is within 1% of ωB97M-V's vertical ionisation energy. Its peak is 13% above that on Hartree–Fock's levels, and its rate at kT = 3 eV is 28% above theirs."}, "in_ωB97M-V": {"dipole_moment_D": 0.04, "mean_polarisability_Å³": 23.3}, "atoms_in_ωB97X-D3(BJ)_Å": "La 0.000 0.000 0.000; C -1.847 -0.122 2.555; S -0.032 -0.137 2.662; H -2.240 -0.063 1.516; H -2.264 -1.038 2.995; H -2.255 0.745 3.092; C -1.295 0.162 -2.873; S -2.294 0.080 -1.356; H -0.198 0.156 -2.695; H -1.511 -0.699 -3.521; H -1.517 1.084 -3.427; C 3.140 -0.054 0.315; S 2.323 0.039 -1.307; H 2.437 -0.089 1.176; H 3.781 0.824 0.471; H 3.759 -0.959 0.381", "run_times": ["ωB97X-D3(BJ) relaxations of a neutral species, with its vibrations, and its single points in four functionals and with spin–orbit coupling, and its ions at that structure, its Hartree–Fock orbitals and its dipole in small fields, in PySCF (16 atoms): 952 s on 8 vCPUs (Intel Xeon).", "ωB97X-D3(BJ) single points of a neutral and its cation, with the neutral's Hartree–Fock orbitals and G0W0 levels, in PySCF (16 atoms): 174 s on 8 vCPUs (Intel Xeon)."]}